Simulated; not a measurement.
{"formula": "GeSb2Se4", "space_group": "R3m", "property": "shifts of the vibrations at Γ with pressure", "method": {"name": "harmonic modes at Γ, from force constants by displacements in r²SCAN+rVV10, in cells with 1% less and more volume, with the shape and atoms relaxed", "program": "The DFT code, with our own scripts for the modes and their slopes", "known_error": "In our tests on 14 insulators without moments, half of 62 measured slopes, all under 10 cm⁻¹ per GPa, were met within 0.4, and nine in ten within 1.1."}, "notes": ["A Grüneisen parameter is −d ln ν/d ln V, and a slope is that times the frequency over the bulk modulus, both at zero pressure and 0 K.", "Under 50 cm⁻¹ neither a Grüneisen parameter nor a slope counts as a value, since a small error in the forces can change them much.", "In our tests, two codes' Grüneisen parameters differed by up to 0.15 for lines above 170 cm⁻¹, and mostly by up to 0.4 for those from 90 to 150, and none under 90 was compared. For a line near 90 cm⁻¹ that pressure softens fast, they were −5.9 and −4.4.", "Polar modes are taken at their transverse frequencies.", "The values leave out spin–orbit coupling.", "The remaining notes are on the crystal's structure and ground state.", "With spin–orbit coupling a gap in r²SCAN+rVV10 is usually too narrow, so it needn't be nearer the real one than the gap without."], "caution": "The crystal's structure or ground state is in some doubt; see the notes after the results.", "structure": {"cell": {"a": 3.984, "c": 39.616}, "sites": [["Ge", "3a", 0, 0, 0], ["Sb", "3a", 0, 0, 0.1416], ["Sb", "3a", 0, 0, 0.5708], ["Se", "3a", 0, 0, 0.2777], ["Se", "3a", 0, 0, 0.4358], ["Se", "3a", 0, 0, 0.6987], ["Se", "3a", 0, 0, 0.8572]], "relaxed_in": "r²SCAN+rVV10", "starting_structure": "a calculated one, made by putting other elements into a structure from the Materials Project or the Crystallography Open Database and relaxing it with the learned potential PET-OMat"}, "values": {"highest_mode_slope_cm-1_per_GPa": 2.1, "highest_mode_gruneisen_parameter": 0.31, "least_gruneisen_parameter_of_modes_from_50_cm-1": -0.02, "modes": [{"frequency_cm-1": 37, "symmetry": "E", "allowed_in": "Raman and infrared", "gruneisen_parameter": null, "slope_cm-1_per_GPa": null, "kinetic_energy_and_motion": "Se 38%, Ge 36%, Sb 26%"}, {"frequency_cm-1": 50, "symmetry": "E", "allowed_in": "Raman and infrared", "gruneisen_parameter": null, "slope_cm-1_per_GPa": null, "kinetic_energy_and_motion": "Sb 73%, Se 27%"}, {"frequency_cm-1": 55, "symmetry": "A1", "allowed_in": "Raman and infrared", "gruneisen_parameter": 6.2, "slope_cm-1_per_GPa": 10.8, "kinetic_energy_and_motion": "Se 53%, Ge 33%"}, {"frequency_cm-1": 83, "symmetry": "A1", "allowed_in": "Raman and infrared", "gruneisen_parameter": 0.9, "slope_cm-1_per_GPa": 2.4, "kinetic_energy_and_motion": "Se 51%, Sb 49%"}, {"frequency_cm-1": 92, "symmetry": "E", "allowed_in": "Raman and infrared", "gruneisen_parameter": 2.1, "slope_cm-1_per_GPa": 6.1, "kinetic_energy_and_motion": "Se 59%, Sb 34%; stretches Sb–Se"}, {"frequency_cm-1": 128, "symmetry": "E", "allowed_in": "Raman and infrared", "gruneisen_parameter": 0.3, "slope_cm-1_per_GPa": 1.2, "kinetic_energy_and_motion": "Se 85%; stretches Sb–Se"}, {"frequency_cm-1": 136, "symmetry": "E", "allowed_in": "Raman and infrared", "gruneisen_parameter": 0.7, "slope_cm-1_per_GPa": 3.0, "kinetic_energy_and_motion": "Se 86%; stretches Sb–Se"}, {"frequency_cm-1": 151, "symmetry": "A1", "allowed_in": "Raman and infrared", "gruneisen_parameter": 0.3, "slope_cm-1_per_GPa": 1.4, "kinetic_energy_and_motion": "Se 97%; stretches Sb–Se"}, {"frequency_cm-1": 156, "symmetry": "E", "allowed_in": "Raman and infrared", "gruneisen_parameter": 0.7, "slope_cm-1_per_GPa": 3.2, "kinetic_energy_and_motion": "Se 55%, Ge 43%; stretches Ge–Se"}, {"frequency_cm-1": 191, "symmetry": "A1", "allowed_in": "Raman and infrared", "gruneisen_parameter": -0.02, "slope_cm-1_per_GPa": -0.1, "kinetic_energy_and_motion": "Se 52%, Sb 41%; stretches Sb–Se"}, {"frequency_cm-1": 213, "symmetry": "A1", "allowed_in": "Raman and infrared", "gruneisen_parameter": 0.33, "slope_cm-1_per_GPa": 2.2, "kinetic_energy_and_motion": "Se 51%, Sb 49%; stretches Sb–Se"}, {"frequency_cm-1": 217, "symmetry": "A1", "allowed_in": "Raman and infrared", "gruneisen_parameter": 0.31, "slope_cm-1_per_GPa": 2.1, "kinetic_energy_and_motion": "Ge 48%, Se 46%; stretches Ge–Se"}], "bulk_modulus_GPa": 32, "percent_change_of_axes_for_1_percent_of_volume": {"a": 0.13, "c": 0.73}}, "ground_state": {"method": "r²SCAN+rVV10", "program": "dft", "energy_above_hull_meV_per_atom": 45, "magnetic_order": "none"}, "notes_on_the_results": {"notes": ["A separate calculation of its harmonic spectrum, by frozen waves, found no imaginary mode at its own wavevectors.", "The remaining notes are on the crystal's structure and ground state.", "Another structure of this formula, one from OQMD in space group R-3m, lies 15 meV per atom below the crystal.", "In r²SCAN+rVV10, a gap as narrow as this crystal's is often half the real one, or less."]}, "run_times": {"this_property": ["r²SCAN+rVV10 relaxation in a fixed cell, 5 runs (7 atoms, 256 k-points): from 8 s (1 step) to 17 s (5 steps) on 16 vCPUs (AMD EPYC), summing to 60 s.", "r²SCAN+rVV10 finite-difference Γ-point phonons with their ground state, 4 runs (7 atoms): from 55 s (256 k-points) to 4.0 min (1,024 k-points) on 16 vCPUs (AMD EPYC), summing to 10 min.", "Together these used 3.0 vCPU-hours."]}}